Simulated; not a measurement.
{"formula": "PdAl", "space_group": "Pm-3m", "property": "relaxed structure and ground state", "method": {"name": "HSEsol", "program": "dft", "in_general": "The crystal is relaxed with density functional theory in a plane-wave PAW code, using HSEsol, a hybrid of PBEsol with a quarter of exact exchange at short range, with spin. DFT starts from a learned potential's guess (PET-MAD or PET-OMat) where that lies near the starting structure, and from the starting structure too where the guess goes far. A few collinear magnetic orders are tried wherever a moment survives, and the relaxation keeps the starting symmetry unless such an order lowers it. All this is at 0 K, for perfectly ordered crystals, without zero-point energy, spin–orbit coupling, a Hubbard U or long-range dispersion forces. Here r²SCAN relaxes each crystal first and searches its magnetic orders. HSEsol then relaxes it again on a coarser k-mesh, and its energy is corrected to the usual mesh by the change that r²SCAN shows between the two. In HSE06, where we tested it, that leaves an error of about 2 meV per atom in an insulator, and up to 20 in a metal. Where both functionals give a crystal no moments and a gap of over 0.15 eV, and r²SCAN shows that the coarser mesh displaces its structure, that is corrected in the same way.", "caveats": ["HSEsol keeps HSE06's screening length, which HSE06's authors chose partly by its agreement with 13 solids' measured band gaps."]}, "notes": ["HSEsol began from r²SCAN's result, and ran on a coarser k-mesh. Its energy is corrected to the usual mesh by the change that r²SCAN shows between the two, which in a metal leaves it uncertain by 5 to 20 meV per atom."], "values": {"volume_Å3_per_atom": 13.92, "density_g_per_cm3": 7.96, "formation_energy_eV_per_atom": -1.046, "band_gap_eV": 0.0, "magnetic_order": "none"}, "structure": {"cell": {"a": 3.031}, "sites": [["Pd", "1a", 0, 0, 0], ["Al", "1b", 0.5, 0.5, 0.5]], "relaxed_in": "HSEsol", "starting_structure": "a calculated one from the Materials Project", "before_relaxation": {"space_group": "Pm-3m", "cell": {"a": 3.051}, "sites": [["Pd", "1a", 0, 0, 0], ["Al", "1b", 0.5, 0.5, 0.5]]}}, "notes_on_the_results": {"notes": ["Relaxed PdAl: space group Pm-3m, 2 atoms in the primitive cell, 13.92 Å³ per atom, 7.96 g/cm³", "Neighbours: Pd has 8 Al at 2.62 Å and 6 Pd at 3.03 Å. Al has 8 Pd at 2.62 Å and 6 Al at 3.03 Å.", "Formation energy: −1.046 eV per atom, from fcc Pd (space group Fm-3m, ferromagnetic in the lowest state that our search found in HSEsol, unlike the real metal) and fcc Al (space group Fm-3m).", "Magnetism: no moments. No lower state with moments came from a search in r²SCAN, or from a start with high spins in HSEsol.", "r²SCAN had relaxed the crystal to 14.21 Å³ per atom.", "Band gap (HSEsol): none, so it is a metal."]}, "run_times": {"this_calculation": ["r²SCAN single point, 6 runs (2 atoms): from 3 s to 7 s (both of those: 2,048 k-points, spin-polarised, light settings) on 4 vCPUs, summing to 25 s.", "r²SCAN relaxation, 2 runs (2 atoms): 3 s (3,456 k-points, 2 steps) and 9 s (8,788 k-points, 5 steps) on 4 vCPUs.", "HSEsol single point, 3 runs (2 atoms, 1,458 k-points): from 26 s to 71 s (spin-polarised) on 16 vCPUs, summing to 2.3 min.", "HSEsol relaxation (2 atoms, 1,458 k-points, 4 steps): 2.0 min on 16 vCPUs (Intel Xeon).", "Together these used 72 vCPU-minutes."]}}